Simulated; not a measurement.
{"formula": "TiSnO3", "space_group": "R-3", "property": "electric field gradients and quadrupole couplings", "method": {"name": "r²SCAN+rVV10", "program": "dft", "known_error": "In our tests on 74 crystals, 83 quadrupole couplings of various elements lay typically 10% from the measured ones, and within 25% four times in five, though small ones can be far off."}, "notes": ["The gradients are for atoms at rest. Vzz is the tensor's principal value of largest size. A coupling is the size of eQVzz/h, for the isotope's tabulated quadrupole moment Q (Stone, IAEA, INDC(NDS)-0833, 2021).", "Spin–orbit coupling is left out, which can move the gradients at and beside Sn. In our tests it moved some heavy elements' by next to nothing, and Bi's in Bi₂Se₃ by over half.", "The remaining notes are on the crystal's structure and ground state.", "The gap in r²SCAN+rVV10 is typically 20 to 30% too narrow, by our tests."], "values": {"sites": {"Ti": {"Vzz_1e21_V_per_m2": 1.2, "asymmetry": 0.0, "Vzz_axis": "along c", "isotope": "49Ti", "quadrupole_coupling_size_MHz": 7.16, "highest_NQR_line_MHz": 1.53}, "Sn": {"Vzz_1e21_V_per_m2": -20.7, "asymmetry": 0.0}, "O": {"Vzz_1e21_V_per_m2": 5.05, "asymmetry": 0.3, "isotope": "17O", "quadrupole_coupling_size_MHz": 3.13, "highest_NQR_line_MHz": 0.922}}}, "structure": {"cell": {"a": 5.061, "c": 20.541}, "sites": [["Ti", "6c", 0, 0, 0.1701], ["Sn", "6c", 0, 0, 0.393], ["O", "18f", 0.0012, 0.3554, 0.5519]], "relaxed_in": "r²SCAN+rVV10", "starting_structure": "a calculated one from the Materials Project"}, "ground_state": {"method": "r²SCAN+rVV10", "program": "dft", "energy_above_hull_meV_per_atom": 27, "magnetic_order": "none"}, "run_times": {"this_property": ["r²SCAN+rVV10 single point with electric field gradients (10 atoms, 256 k-points): 13 s on 4 vCPUs (AMD EPYC)."]}}